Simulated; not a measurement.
{"formula": "Ti3Pd4Sb4", "space_group": "I-42m", "property": "refractive index and optical absorption", "method": {"name": "r²SCAN by independent particles, moved to HSE06's gap, without excitons, local fields, phonons or spin–orbit coupling", "program": "dft", "known_error": "In our tests on 54 crystals with direct gaps over 1.2 eV, it missed the refractive index measured below the gap by 3% on average, while Abbe numbers were about a quarter too high, and absorption near the edge was often only half the measured."}, "notes": ["If p, d or f levels of Sb form a band edge, spin–orbit coupling mixes them, which can brighten a weak or forbidden transition, though not one that parity forbids, and can shrink the spread between polarisations.", "The onsets share the error of HSE06's gap. In our tests on nine compounds of Pd, Pt or Ir without moments, none an oxide, fluoride or chloride, HSE06 missed the measured gap by 0.3 eV on average, either way."], "caution": "The crystal's structure or ground state is in some doubt; see the notes after the results.", "values": {"refractive_index_at_long_wavelengths": 4.34, "electronic_permittivity": 18.8, "refractive_index_at_589_nm": 4.95, "refractive_index_at_589_nm_by_polarisation": {"across c": 4.97, "along c": 4.93}, "birefringence_at_long_wavelengths": 0.031, "birefringence_at_589_nm": 0.038, "abbe_number": null, "onset_of_direct_absorption_at_1_per_μm_eV": 1.34, "onset_above_band_gap_eV": 0.38, "onset_of_direct_absorption_at_10_per_μm_eV": 1.56, "direct_absorption_at_589_nm_per_μm": 60, "efficiency_of_an_ideal_solar_cell_0.5_μm_thick_by_direct_absorption_percent": 21.6}, "structure": {"cell": {"a": 6.179, "c": 12.173}, "sites": [["Ti", "2a", 0, 0, 0], ["Ti", "4d", 0, 0.5, 0.25], ["Pd", "8i", 0.2358, 0.2358, 0.1293], ["Sb", "4c", 0, 0.5, 0], ["Sb", "4e", 0, 0, 0.2635]], "relaxed_in": "r²SCAN", "starting_structure": "a calculated one from the Open Quantum Materials Database"}, "ground_state": {"method": "r²SCAN", "program": "dft", "energy_above_hull_meV_per_atom": 0, "magnetic_order": "none"}, "notes_on_the_results": {"notes": ["Every transition is moved up by 0.27 eV, which makes the least direct gap 1.23 eV, as in HSE06. The band gap in HSE06 is 0.96 eV, and without phonons nothing is absorbed between the two.", "The transition across r²SCAN's least direct gap, at Γ, is weak: its Kane energy 2|p|²/m is 0.07 eV, as a mean over polarisations (0.10 across c and 0.00 along c). Several states lie at each end, and the Kane energy is summed over those at one end. The first transition at that point whose mean Kane energy is 1 eV or more lies 1.56 eV higher.", "Some polarisation reaches 1 per μm at 1.32 eV, and at 1.42 eV all of them do, a spread of 0.10 eV. By axis, it is first reached at 1.32 eV across c and 1.42 eV along c.", "Up to 8 eV, the mean ε₂, smoothed, has peaks of 27 at 2.1 eV and 9.6 at 5.7 eV.", "Light of 589 nm lies above the direct gap, so the index there is the real part of a complex one, which we haven't tested and which can change fast with the wavelength. The mean index doesn't rise from 656 nm to 486, where it is 5.50 and 4.06, so it has no Abbe number.", "Sunlight (AM1.5G) offers 50.3 mA/cm² above the band gap of 0.96 eV, of which a film 500 nm thick on a mirror, with no reflection at its front, absorbs 35.3 by direct transitions. With only the radiative loss of a perfect absorber with that gap, a film's efficiency would be 21.6%.", "The remaining notes are on the crystal's structure and ground state.", "Without spin–orbit coupling, a narrow gap in r²SCAN of a compound of Sb, Te, Hg or Tl can be too wide as well as too narrow."]}, "run_times": {"this_property": ["HSE06 single point with band energies (11 atoms, 75 k-points, bands at 7 k-points): 74 s on 16 vCPUs (AMD EPYC).", "r²SCAN single point with independent-particle optics, 2 runs (11 atoms, 147 k-points): 30 s (1 k-point for the optics, 52 empty bands) and 8.3 min (80 empty bands) on 4 vCPUs (AMD EPYC).", "Together these used 55 vCPU-minutes."]}}